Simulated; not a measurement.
{"formula": "Sb3SeCl7", "space_group": "Cm", "property": "electric field gradients and quadrupole couplings", "method": {"name": "r²SCAN+rVV10", "program": "dft", "known_error": "In our tests on 74 crystals, 83 quadrupole couplings of various elements lay typically 10% from the measured ones, and within 25% four times in five, though small ones can be far off."}, "notes": ["The gradients are for atoms at rest. Vzz is the tensor's principal value of largest size. A coupling is the size of eQVzz/h, for the isotope's tabulated quadrupole moment Q (Stone, IAEA, INDC(NDS)-0833, 2021). A site's number counts its element's sites in the structure's order.", "Spin–orbit coupling is left out, which can move the gradients at and beside Sb. In our tests it moved some heavy elements' by next to nothing, and Bi's in Bi₂Se₃ by over half.", "The remaining notes are on the crystal's structure and ground state.", "The gap of a halide in r²SCAN+rVV10 is typically 25 to 35% too narrow, by our tests."], "caution": "Some of these results are doubtful; see the notes after them.", "values": {"sites": {"Sb1": {"Vzz_1e21_V_per_m2": -23.5, "asymmetry": 0.34, "isotope": "121Sb", "quadrupole_coupling_size_MHz": 309, "highest_NQR_line_MHz": 90.7}, "Sb2": {"Vzz_1e21_V_per_m2": 15.1, "asymmetry": 0.87, "isotope": "121Sb", "quadrupole_coupling_size_MHz": 199, "highest_NQR_line_MHz": 53.7}, "Se": {"Vzz_1e21_V_per_m2": 9.9, "asymmetry": 0.46}, "Cl1": {"Vzz_1e21_V_per_m2": -12.0, "asymmetry": 0.11, "Vzz_axis": "along c", "isotope": "35Cl", "quadrupole_coupling_size_MHz": 23.7, "highest_NQR_line_MHz": 11.9}, "Cl2": {"Vzz_1e21_V_per_m2": -12.6, "asymmetry": 0.38, "Vzz_axis": "along c", "isotope": "35Cl", "quadrupole_coupling_size_MHz": 24.9, "highest_NQR_line_MHz": 12.7}, "Cl3": {"Vzz_1e21_V_per_m2": -5.89, "asymmetry": 0.01, "Vzz_axis": "at 88° to its shortest bond (to Sb)", "isotope": "35Cl", "quadrupole_coupling_size_MHz": 11.6, "highest_NQR_line_MHz": 5.82}, "Cl4": {"Vzz_1e21_V_per_m2": 19.5, "asymmetry": 0.27, "Vzz_axis": "along c (towards a neighbouring Sb)", "isotope": "35Cl", "quadrupole_coupling_size_MHz": 38.5, "highest_NQR_line_MHz": 19.5}, "Cl5": {"Vzz_1e21_V_per_m2": 18.4, "asymmetry": 0.2, "Vzz_axis": "towards a neighbouring Sb", "isotope": "35Cl", "quadrupole_coupling_size_MHz": 36.4, "highest_NQR_line_MHz": 18.3}}}, "structure": {"cell": {"a": 11.777, "b": 7.853, "c": 9.4, "beta": 128.23}, "sites": [["Sb", "2a", 0, 0, 0], ["Sb", "4b", 0.2496, 0.2473, 0.4786], ["Se", "2a", 0.0357, 0, 0.3062], ["Cl", "2a", 0.448, 0, 0.6231], ["Cl", "2a", 0.556, 0, 0.3222], ["Cl", "2a", 0.9663, 0, 0.6316], ["Cl", "4b", 0.2517, 0.2589, 0.2255], ["Cl", "4b", 0.3233, 0.2744, 0.8812]], "relaxed_in": "r²SCAN+rVV10", "starting_structure": "a calculated one from the Alexandria database"}, "ground_state": {"method": "r²SCAN+rVV10", "program": "dft", "energy_above_hull_meV_per_atom": 61, "magnetic_order": "none"}, "notes_on_the_results": {"notes": ["By Löwdin's projections, Cl2's p orbital along the axis of Vzz holds 1.95 electrons, and the two across it 1.72 each on average; Cl4's p orbital along the axis of Vzz holds 1.55 electrons, and the two across it 1.91 each on average; Cl5's p orbital along the axis of Vzz holds 1.57 electrons, and the two across it 1.92 each on average. These counts move charge from anions to cations, so they compare only between sites with like neighbours, and to about 0.03 electron. In our tests such counts followed large changes of a gradient, but not always those of about 10%.", "Where the asymmetry is near 1, Vzz's sign and axis say little."]}, "run_times": {"this_property": ["r²SCAN+rVV10 single point with electric field gradients (11 atoms, 120 k-points): 18 s on 16 vCPUs (Intel Xeon).", "r²SCAN+rVV10 single point (11 atoms, 120 k-points): 26 s on 16 vCPUs (Intel Xeon).", "Together these used 12 vCPU-minutes."]}}